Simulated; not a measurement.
{"formula": "Cs2PdAs", "space_group": "Cmcm", "property": "relaxed structure and formation energy", "method": {"name": "r²SCAN+rVV10", "program": "dft", "known_error": "On compounds with a large volume per atom in our tests, it missed measured formation enthalpies by 0.06 eV per atom and volumes by 1.7% on average. Its competing phases and elements may have used any of our builds. Put on one zero, their energies agreed within 0.13 meV per atom in nine of ten, but about one magnetic run in fifty ended in another state."}, "notes": ["A learned potential took the relaxation's first steps, and DFT finished it. No distortion of lower symmetry was looked for, except any that an order of spins or orbitals brings, so the crystal may be unstable against one.", "The hull is built from a list of measured and predicted phases of these elements, in the same method. Most of those were relaxed by a learned potential and then loosely by DFT, which in a few left the potential's cell as it was.", "In our tests the cohesive energies of 22 transition metals missed by 0.4 eV per atom on average, and a compound carries its elements' errors in proportion.", "The states at the Fermi level are averaged over about 0.1 eV.", "The formation energy is relative to bcc Cs, fcc Pd (ferromagnetic in r²SCAN+rVV10, unlike the real metal; the moments lower that metal by about 10 meV per Pd atom) and grey As.", "r²SCAN+rVV10 can give a metal moments that are too large, or that the real one lacks, and can choose the wrong order."], "caution": "Some of these results are doubtful; see the notes after them.", "values": {"formation_energy_eV_per_atom": -0.474, "energy_above_hull_meV_per_atom": 0, "cohesive_energy_eV_per_atom": 2.74, "band_gap_eV": 0.0, "states_at_fermi_level_per_eV_per_atom": 0.33, "unenhanced_sommerfeld_coefficient_mJ_per_K2_per_mol_of_atoms": 0.78, "density_g_per_cm3": 5.58, "volume_Å3_per_atom": 33.29, "magnetic_order": "ferromagnetic", "kind_of_order_is_decided_in_this_method": false, "net_moment_μB_per_formula_unit": 0.56, "dimensions_of_bonding": 3, "is_polar": false, "nearest_neighbours_Å": {"Pd–As": 2.44, "Cs–As": 3.65}, "neighbours": {"Cs": "4 As (2 at 3.65, 1 at 3.68 and 1 at 3.84 Å), 2 Pd at 3.68 Å and 5 Cs (1 at 3.73, 2 at 3.81 and 2 at 3.91 Å)", "Pd": "2 As at 2.44 Å (180° apart) and 2 Pd at 3.01 Å", "As": "2 Pd at 2.44 Å (76° apart) and 8 Cs (4 at 3.65, 2 at 3.68 and 2 at 3.84 Å)"}, "lowest_mixture_of_other_formulas": [{"formula": "Cs5PdAs2", "space_group": "P6_3/mmc", "share_of_atoms": 0.741, "formation_energy_eV_per_atom": -0.466, "structure_is_by_analogy": true}, {"formula": "Pd5As", "space_group": "C2/m", "share_of_atoms": 0.167, "formation_energy_eV_per_atom": -0.28, "structure_is_from": "the Materials Project"}, {"formula": "Cs2PdAs2", "space_group": "Cmcm", "share_of_atoms": 0.093, "formation_energy_eV_per_atom": -0.656, "structure_is_from": "the Materials Project"}], "energy_above_that_mixture_meV_per_atom": -22}, "structure": {"cell": {"a": 10.953, "b": 8.066, "c": 6.029}, "sites": [["Cs", "8g", 0.1701, 0.3458, 0.25], ["Pd", "4a", 0, 0, 0], ["As", "4c", 0, 0.7622, 0.25]], "relaxed_in": "r²SCAN+rVV10", "before_relaxation": {"source": "a calculated one, made by putting other elements into a structure from the Materials Project or the Crystallography Open Database and relaxing it with the learned potential PET-OMat", "space_group": "Cmcm", "cell": {"a": 11.161, "b": 8.193, "c": 6.271}, "sites": [["Cs", "8g", 0.1695, 0.3457, 0.25], ["Pd", "4a", 0, 0, 0], ["As", "4c", 0, 0.7691, 0.25]]}}, "notes_on_the_results": {"notes": ["Another structure of this formula, one from Alexandria in space group Amm2, lies 8 meV per atom above the crystal.", "The magnetic order is undecided, since a rougher run with opposed spins, which are slight within the atomic spheres, ended near or below parallel spins and wasn't followed up."]}, "run_times": {"relaxation_and_ground_state": ["The learned potential PET-MAD, first guess at the structure, which DFT may not use (8 atoms): 12 s on 4 vCPUs (Intel Xeon).", "r²SCAN+rVV10 single point, 5 runs (8 atoms): from 10 s (36 k-points, spin-polarised) to 30 s (144 k-points, spin-polarised, light settings) on 4 vCPUs (Intel Xeon), summing to 87 s.", "r²SCAN+rVV10 single point, 13 runs: from 8 s (16 atoms, 72 k-points, spin-polarised, light settings) to 42 s (32 atoms, 48 k-points, spin-polarised, light settings) on 16 vCPUs (Intel Xeon), summing to 4.6 min.", "r²SCAN+rVV10 relaxation, 5 runs: from 17 s (8 atoms, 336 k-points, 4 steps) to 2.3 min (16 atoms, 75 k-points, spin-polarised, 5 steps) on 16 vCPUs, summing to 4.9 min.", "r²SCAN+rVV10 single point with band energies (8 atoms, 384 k-points, bands at 138 k-points, spin-polarised): 32 s on 16 vCPUs (Intel Xeon).", "Together these used 2.8 vCPU-hours."]}}